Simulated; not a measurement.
{"formula": "HoPtBi", "space_group": "F-43m", "property": "Bader charges", "method": {"name": "r²SCAN, with Bader's analysis of the density", "program": "our DFT code", "known_error": "In our tests on ten compounds of lanthanides with 4f in the core, our DFT code's charge on the lanthanide was 0.03 to 0.08 e higher than VASP's, and no other element's differed by more."}, "notes": ["A Bader charge is not an oxidation state: in a salt it's usually smaller, and in an alloy it also counts how the atoms share the space.", "Our own script averages the atoms' charges, and gives any maximum of the density on a bond between two like atoms of a non-metal or metalloid to those atoms.", "Electrons between the atoms, as in an electride, count as an atom's unless the density has a maximum there.", "The values leave out spin–orbit coupling.", "The remaining notes are on the crystal's structure and ground state.", "Ho is calculated as trivalent, with its 4f electrons held in the core, so their moment and levels are left out. Its PAW file is pslibrary's, regenerated with an added f projector that was set by agreement with VASP.", "The ground state's values with spin–orbit coupling are our DFT code's without it, plus the changes that VASP finds in r²SCAN, since our DFT code can't add it with our PAW files that hold 4f electrons in the core."], "caution": "The crystal's structure or ground state is in some doubt; see the notes after the results.", "structure": {"cell": {"a": 6.668}, "sites": [["Ho", "4a", 0, 0, 0], ["Pt", "4c", 0.25, 0.25, 0.25], ["Bi", "4b", 0.5, 0.5, 0.5]], "relaxed_in": "r²SCAN", "starting_structure": "a calculated one from the Materials Project"}, "values": {"mean_charges_e": {"Ho": 1.67, "Pt": -1.5, "Bi": -0.17}, "mean_basin_volumes_Å3": {"Ho": 16.9, "Pt": 27.3, "Bi": 29.9}}, "ground_state": {"method": "r²SCAN", "program": "our DFT code", "energy_above_hull_meV_per_atom": 0, "magnetic_order_without_4f_moments": "none"}, "notes_on_the_results": {"notes": ["The remaining notes are on the crystal's structure and ground state.", "The ground state's bands, in r²SCAN, touch or overlap only slightly, and that functional can close a real gap."]}, "run_times": {"this_property": ["Our DFT code, r²SCAN single point with Bader charges (3 atoms, 14×14×14 k-mesh): 11 s on 4 vCPUs (AMD EPYC)."]}}